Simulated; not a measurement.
{"formula": "PdPtAl3", "space_group": "P3m1", "property": "Bader charges", "method": {"name": "r²SCAN, with Bader's analysis of the density", "program": "our DFT code", "known_error": "In our tests on over 100 crystals, our DFT code's and VASP's mean charges of an element differed by 0.01 e in the median, and by about 0.3 e at most, in perchlorates, where our DFT code's match a calculation with all the electrons."}, "notes": ["Sites are numbered by element in the order of the structure's list, and are given only where an element's atoms differ by 0.05 e or more.", "A Bader charge is not an oxidation state: in a salt it's usually smaller, and in an alloy it also counts how the atoms share the space.", "Our own script averages the atoms' charges, and gives any maximum of the density on a bond between two like atoms of a non-metal or metalloid to those atoms.", "Electrons between the atoms, as in an electride, count as an atom's unless the density has a maximum there.", "The values leave out spin–orbit coupling."], "values": {"mean_charges_e": {"Pd": -2.39, "Pt": -3.46, "Al": 1.95}, "charges_of_unlike_sites_e": {"Al1": 1.96, "Al2": 1.91, "Al3": 1.98}, "mean_basin_volumes_Å3": {"Pd": 27.1, "Pt": 32.1, "Al": 6.8}}, "structure": {"cell": {"a": 4.216, "c": 5.172}, "sites": [["Pd", "1a", 0, 0, 0], ["Pt", "1b", "1/3", "2/3", 0.3224], ["Al", "1a", 0, 0, 0.5152], ["Al", "1b", "1/3", "2/3", 0.808], ["Al", "1c", "2/3", "1/3", 0.1738]], "relaxed_in": "r²SCAN", "starting_structure": "a calculated one from the Open Quantum Materials Database"}, "ground_state": {"method": "r²SCAN", "program": "our DFT code", "energy_above_hull_meV_per_atom": 1, "magnetic_order": "none"}, "run_times": {"this_property": ["Our DFT code, r²SCAN single point with Bader charges (5 atoms, 1,152 k-points): 19 s on 4 vCPUs (AMD EPYC)."]}}